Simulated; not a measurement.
{"formula": "BaAl2O4", "space_group": "Ama2", "property": "band gap", "method": {"name": "HSE06, without phonons or spin–orbit coupling, but for the values that name the coupling", "program": "dft"}, "structure": {"cell": {"a": 8.808, "b": 9.124, "c": 5.172}, "sites": [["Ba", "4b", 0.25, 0.003, 0], ["Al", "8c", 0.0546, 0.3303, 0.0111], ["O", "4a", 0, 0, 0.6385], ["O", "4b", 0.25, 0.3181, 0.066], ["O", "8c", 0.0252, 0.3191, 0.6759]], "relaxed_in": "r²SCAN", "starting_structure": "a calculated one from the Open Quantum Materials Database"}, "values": {"band_gap_eV": 5.57, "gap_type": "direct", "valence_top_at": "Γ", "conduction_bottom_at": "Γ", "least_direct_gap_eV": 5.57, "band_gap_with_spin_orbit_eV": 5.57}, "measured": ["Measured on BaAl2O4 (P63): band gap 5.8 eV (approximate).", "Measured on BaAl2O4 (P63): optical gap 6.5 eV (roughly, at 10 K, by ultraviolet excitation spectroscopy, on a powder)."], "ground_state": {"method": "r²SCAN", "program": "dft", "energy_above_hull_meV_per_atom": 0, "band_gap_eV": 4.54, "magnetic_order": "none"}, "notes_on_the_results": {"notes": ["Spin–orbit coupling doesn't change the gap in r²SCAN on this structure, and so is taken not to change HSE06's."], "on_the_method": {"known_error": "In our tests on crystals other than halides to which it gave 4 to 6 eV, HSE06 missed 14 measured band gaps by 0.4 eV on average, nearly always too narrow, and 28 edges of absorption by as much, either way."}}, "run_times": {"this_property": ["HSE06 single point with band energies (14 atoms, 32 k-points, bands at 1 k-point): 14 s on 16 vCPUs (AMD EPYC).", "r²SCAN+SOC single point with band energies (14 atoms, 48 k-points, with a search for the band edges over many further k-points): 32 s on 16 vCPUs (AMD EPYC).", "Together these used 12 vCPU-minutes.", "Of these, the runs added for a study of the band edges with spin–orbit coupling (methods run: r²SCAN+SOC) used 8.5 vCPU-minutes.", "A calculation may also rest on runs that weren't added for it."]}}